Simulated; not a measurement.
{"formula": "CdCON2H4Cl2", "space_group": "P-1", "property": "point defect", "of": {"defect": "N on O's site"}, "method": {"name": "r²SCAN+rVV10 supercell at one k-point, searched from several starting structures in PBEsol, corrected for its size, and set against HSE06's band edges", "program": "VASP 6.6.1, with our DFT code for the band edges and the permittivity, and pydefect 0.10.1 for the correction"}, "notes": ["Charges from +1 to −1 were calculated, in a supercell of 88 atoms whose images lie 10.4 Å apart. There, at one mean-value k-point, away from Γ, VASP relaxed ten defect structures with PBEsol, and then, with r²SCAN+rVV10, the best at each charge that the defect held. A relaxation stops, often at its first step in the second functional, once it is predicted to gain under 4 meV more in the first or 8 meV in the second, and that gain is counted. One that runs out of steps may have up to 50 meV left. The size correction (after Kumagai and Oba) uses a static permittivity of 4.6 to 6.9 by axis.", "Only the nearest neighbours are listed, so longer bonds may be left out.", "The remaining notes are on the crystal's structure and ground state.", "The gap in r²SCAN+rVV10 is typically 20 to 30% too narrow, by our tests."], "caution": "Some of these results are doubtful; see the notes after them.", "values": {"stable_charges": null, "transition_levels": null, "formation_energy_with_fermi_level_at_valence_band_top_eV": null, "formation_energy_with_fermi_level_in_mid_gap_eV": null}, "structure": {"cell": {"a": 3.739, "b": 8.072, "c": 9.648, "alpha": 76.63, "beta": 85.81, "gamma": 83.45}, "sites": [["Cd", "2i", 0.2633, 0.3823, 0.1828], ["C", "2i", 0.3221, 0.9713, 0.3135], ["O", "2i", 0.2145, 0.1228, 0.3245], ["N", "2i", 0.2288, 0.8386, 0.4151], ["N", "2i", 0.4802, 0.0613, 0.8011], ["H", "2i", 0.0828, 0.8579, 0.5041], ["H", "2i", 0.3343, 0.7182, 0.4134], ["H", "2i", 0.3727, 0.182, 0.801], ["H", "2i", 0.3698, 0.964, 0.8697], ["Cl", "2i", 0.19, 0.695, 0.9894], ["Cl", "2i", 0.2933, 0.5015, 0.6816]], "relaxed_in": "r²SCAN+rVV10", "starting_structure": "a measured one from the Crystallography Open Database"}, "ground_state": {"method": "r²SCAN+rVV10", "program": "our DFT code", "energy_above_hull_meV_per_atom": 11, "magnetic_order": "none"}, "notes_on_the_results": {"notes": ["The band edges are HSE06's, by our DFT code, 5.3 eV apart. Aligned by the mean electrostatic potential, HSE06's valence-band top lies 0.66 eV below r²SCAN+rVV10's, and its conduction-band bottom 0.32 eV above r²SCAN+rVV10's, whose gap is 4.28 eV with the supercell's settings. Unless it is said below, a deep level stays put while those edges move, so its depth changes by that edge's shift.", "The defect's levels aren't settled, since at a charge of +1 a run didn't finish or didn't settle.", "The study goes on without counting those runs of the defect, so none of the numbers below is settled. As the Fermi level rises through the gap, the defect's charge goes from +1 to 0, then −1. (+1/0) lies 1.65 eV above the valence-band top and 3.61 eV below the conduction-band bottom. (0/−1) lies 2.55 eV above the valence-band top and 2.71 eV below the conduction-band bottom. A missing state could only deepen the acceptor level.", "At a charge of −1, it has 1 H at 1.05 Å and 1 C at 1.31 Å, where O had 1 C at 1.27 Å, and one H atom has moved 0.8 Å towards the defect's site. At a charge of 0, with one unpaired electron and 75% of the atoms' spin on one N, it has 1 C at 1.32 Å, where O had 1 C at 1.27 Å. At a charge of +1, it has 1 C at 1.37 Å and 1 N at 1.48 Å, where O had 1 C at 1.27 Å, and lies 0.8 Å off the site, and one N atom has moved 1.2 Å towards the defect's site.", "Formation energy, not settled: 1.98 eV with the Fermi level in mid-gap (0.41 eV at the valence-band top and −0.65 eV at the conduction-band bottom), with chemical potentials, counted from the elements at 0 K, of 0.00 eV for N and −2.28 eV for O, in equilibrium with elemental C, solid CdCO₃ from the Materials Project, solid NH₄Cl from the Materials Project, solid Cd(NH₃)₂Cl₂ from the Materials Project and solid NH₄CdCl₃ from the Materials Project. By these energies the crystal can't form from Cl₂, H₂, N₂ and O₂ at 1000 K and 1 bar (−1.20 eV for Cl, −0.71 eV for H, −1.03 eV for N and −1.10 eV for O), so, of the growths that its competing phases allow, the one that needs the least of those gases is taken, whether or not it is the best. Where the energy is below zero, the defect would form until it had moved the Fermi level. These energies put the crystal 8 meV per atom above its competing phases of other formulas, which is within the functional's error, so it is taken as level with them, which narrows the chemical potentials' range or fixes them.", "At a charge of 0 the defect can capture an electron from the conduction-band bottom, which frees 2.71 eV. Its luminescence isn't settled, since its levels aren't, so these numbers are only for information. The atoms then move, by 3.2 amu^½ Å in mass-weighted distance, and give 1.58 eV to phonons, so the emission peaks at 1.13 eV. Of that relaxation, 0.36 eV is the correction for the cell's size, mostly for the ions' polarisation beyond it. The motion and its forces are only those within the cell. By the forces that set off that motion, the phonons' mean energy is 91 meV, and so the Huang–Rhys factor is 17. That makes the band 0.89 eV wide at half its height in the cold, and 0.92 eV at 300 K. The two states' parabolas cross 0.20 eV up, which is the classical barrier to capture without light. Any error in HSE06's gap passes into these energies.", "At a charge of +1 at least one starting structure didn't settle, or rearranged the whole cell, and is left out."], "on_the_method": {"known_error": "This sort of defect wasn't checked systematically, but donors' levels deeper than 0.1 eV were 0.4 eV from measured ones on average, and anion vacancies' 0.6 eV; formation energies were 0.5 eV off for Schottky and Frenkel pairs, nearly all in halides, and a like calculation of neutral oxygen vacancies was 0.8 eV off."}}, "run_times": {"this_property": ["Our DFT code, r²SCAN single point (22 atoms, 36 k-points): 17 s on 4 vCPUs (AMD EPYC).", "Our DFT code, r²SCAN single point (22 atoms, 144 k-points): 12 s on 16 vCPUs (AMD EPYC).", "Our DFT code, r²SCAN single point with band energies, 2 runs (22 atoms, 36 k-points): 7 s (bands at 29 k-points) and 14 s (bands at 131 k-points) on 16 vCPUs (AMD EPYC).", "Our DFT code, HSE06 single point with band energies (22 atoms, 20 k-points, bands at 2 k-points): 46 s on 16 vCPUs (AMD EPYC).", "Our DFT code, r²SCAN single point with band energies (22 atoms, 96 k-points, bands at 4 k-points): 9 s on 16 vCPUs (AMD EPYC).", "Our DFT code, r²SCAN DFPT Γ-point phonons, permittivity and Born charges with their ground state (22 atoms, 36 k-points, further k-points of its own for the field's response): 41 s on 16 vCPUs (AMD EPYC).", "pydefect, finite-size charge corrections, 16 runs: 2 to 3 s each on 4 vCPUs, summing to 34 s.", "Its runs, timed or not, include those on the perfect crystal, and any on an element, but not those behind its hull of competing phases."]}}